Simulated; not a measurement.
{"series": "A vacancy on O's site in α-Ga2O3, at each charge, as a scatterer of heat", "what_changes": "the charge", "about": "These values are gathered from the members' own records, and the series may have further members that aren't given here. A pair of members is compared in the methods that have both. The methods disagree on it if two put it in opposite orders, each by more than any stated margin, and it's otherwise too close to tell if one is within that margin. Signs are counted likewise. A percentage is null where the mean size is within the margin. Agreement between methods doesn't show that they're right.", "quantities": [{"quantity": "the thermal resistivity that 1e20 defects per cm³ add at 300 K, in m K/kW", "methods_and_checks": ["Each value is from VASP's force constants in that method, our T-matrix for one defect, and phono3py's Boltzmann equation, with our own sum over the three lowest branches. HSE06 and PBEsol take part of their force constants from r²SCAN, so the three aren't independent. Scattering by free carriers is left out, and for dopants that give them the measured added resistivity is typically four times r²SCAN's. For other impurities r²SCAN's is typically off by a factor of 1.6, either way. Both missed our pass mark of 1.5. Defects nearly always lower the conductivity, so the tally of signs says little here."], "members": [{"member": "a charge of +2", "r²SCAN": 10.1, "HSE06": 11.3, "PBEsol": 10.9}, {"member": "a charge of 0", "r²SCAN": 8.15, "HSE06": 8.08, "PBEsol": 8.67}], "agreement": {"all methods": {"on_each_member's_sign": {"agree": 2, "disagree": 0}, "on_each_pair's_order": {"agree": 1, "disagree": 0}}, "HSE06 against r²SCAN": {"on_each_member's_sign": {"agree": 2, "disagree": 0}, "on_each_pair's_order": {"agree": 1, "disagree": 0}, "mean_difference": 0.565, "mean_absolute_difference_as_percent_of_the_mean_size": 7.0, "mean_absolute_difference_in_changes_between_members_as_percent_of_their_mean_size": 65.1}, "PBEsol against r²SCAN": {"on_each_member's_sign": {"agree": 2, "disagree": 0}, "on_each_pair's_order": {"agree": 1, "disagree": 0}, "mean_difference": 0.66, "mean_absolute_difference_as_percent_of_the_mean_size": 7.2, "mean_absolute_difference_in_changes_between_members_as_percent_of_their_mean_size": 14.4}}}, {"quantity": "the fall in the conductivity, as a mean over directions, at 300 K with 1e20 defects per cm³, in per cent", "methods_and_checks": ["Each value is from VASP's force constants in that method, our T-matrix for one defect, and phono3py's Boltzmann equation, with our own sum over the three lowest branches. HSE06 and PBEsol take part of their force constants from r²SCAN, so the three aren't independent. Scattering by free carriers is left out, and for dopants that give them the measured added resistivity is typically four times r²SCAN's. For other impurities r²SCAN's is typically off by a factor of 1.6, either way. Both missed our pass mark of 1.5. Defects nearly always lower the conductivity, so the tally of signs says little here."], "members": [{"member": "a charge of +2", "r²SCAN": 14.0, "HSE06": 14.1, "PBEsol": 14.1}, {"member": "a charge of 0", "r²SCAN": 11.6, "HSE06": 10.5, "PBEsol": 11.6}], "agreement": {"margin": 1.0, "all methods": {"on_each_member's_sign": {"agree": 2, "disagree": 0}, "on_each_pair's_order": {"agree": 1, "disagree": 0}}, "HSE06 against r²SCAN": {"on_each_member's_sign": {"agree": 2, "disagree": 0}, "on_each_pair's_order": {"agree": 1, "disagree": 0}, "mean_difference": -0.5, "mean_absolute_difference_as_percent_of_the_mean_size": 4.7, "mean_absolute_difference_in_changes_between_members_as_percent_of_their_mean_size": 50.0}, "PBEsol against r²SCAN": {"on_each_member's_sign": {"agree": 2, "disagree": 0}, "on_each_pair's_order": {"agree": 1, "disagree": 0}, "mean_difference": 0.05, "mean_absolute_difference_as_percent_of_the_mean_size": 0.4, "mean_absolute_difference_in_changes_between_members_as_percent_of_their_mean_size": 4.2}}}]}